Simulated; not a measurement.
{"formula": "BPO4", "space_group": "I-4", "property": "surface energy and band edges", "of": {"face": "(3 0 1)", "terminations": ["O, with O at 0.15 Å, B at 0.56 Å and P at 0.92 Å beneath it as cut", "O, with O at 0.87 Å beneath it as cut"]}, "method": {"name": "r²SCAN on a slab", "program": "dft"}, "notes": ["The cut isn't flat, but goes round some atoms.", "The cut breaks 6.7 B–O (1.46 Å) bonds per nm², for the two new faces together.", "The slab's two sides differ, so its energy and stress are their means, and any pair of numbers is in the order of the terminations.", "The slab is bare and stoichiometric. A learned potential (PET-OMat) chose its cut.", "The remaining notes are on the crystal's structure and ground state.", "The gap in r²SCAN is typically 20 to 30% too narrow, by our tests."], "caution": "Some of these results are doubtful; see the notes after them.", "structure": {"cell": {"a": 4.351, "c": 6.66}, "sites": [["B", "2a", 0, 0, 0], ["P", "2c", 0, 0.5, 0.25], ["O", "8g", 0.1387, 0.2414, 0.1231]], "relaxed_in": "r²SCAN", "starting_structure": "a measured one from the Crystallography Open Database", "slab": {"atoms": 72, "thickness_A": 17.0, "surface_cell": {"a": 4.35, "b": 10.45, "gamma": 102.0}}}, "values": {"mean_surface_energy_J_per_m2": null, "ionisation_energy_eV": null, "electron_affinity_eV": null}, "ground_state": {"method": "r²SCAN", "program": "dft", "energy_above_hull_meV_per_atom": 0, "magnetic_order": "none"}, "notes_on_the_results": {"notes": ["As cut, the slab has an electric field inside, from a polar cut or from charge that passes between its sides, and it wasn't relaxed. Another termination of this face needn't have one. Such a field tilts a slab's levels, and makes its energy depend on its thickness. So its figures are unreliable, and none is given as a value."], "on_the_method": {"known_error": "None applies, since it gives no value."}}, "run_times": {"this_property": ["The learned potential PET-OMat, first guess at the structure, which DFT may not use (6 atoms): 16 s on 4 vCPUs (AMD EPYC).", "The learned potential PET-OMat, screening and relaxations of candidate slabs, 4 runs (at most 128 atoms): from 1.9 min (1 face) to 6.6 min (12 faces) on 16 vCPUs (AMD EPYC), summing to 14 min.", "r²SCAN relaxation in a fixed cell (30 atoms, 12 k-points, cell with vacuum, 7 steps): 3 s on one H100 GPU.", "r²SCAN relaxation in a fixed cell, 3 runs (12 k-points, cell with vacuum): from 18 s (30 atoms, 6 steps) to 28 s (48 atoms, 6 steps) on 16 vCPUs (AMD EPYC), summing to 70 s.", "r²SCAN single point, 7 runs: from 4 s (6 atoms, 240 k-points) to 21 s (30 atoms, 6 k-points, cell with vacuum) on 4 vCPUs, summing to 74 s.", "r²SCAN single point, 10 runs: from 13 s (30 atoms, 20 k-points, cell with vacuum) to 2.9 min (72 atoms, 78 k-points, cell with vacuum) on 16 vCPUs, summing to 9.9 min.", "r²SCAN single point with band energies, 2 runs (48 atoms, 20 k-points, cell with vacuum): 50 s (bands at 26 k-points) and 58 s (bands at 29 k-points) on 16 vCPUs (AMD EPYC).", "r²SCAN single point with band energies, 2 runs (6 atoms, bands at 1 k-point): 6 s (75 k-points) and 6 s (5×5×5 k-mesh) on 4 vCPUs (AMD EPYC).", "HSE06 single point with band energies (6 atoms, 75 k-points, bands at 4 k-points): 8 s on 16 vCPUs (AMD EPYC).", "HSE06 single point, 2 runs (30 atoms, 6 k-points, cell with vacuum): 1.7 to 2.2 min each on 16 vCPUs (AMD EPYC).", "Together these used 8.3 vCPU-hours and 3 s of an H100.", "These runs were for 4 cuts of its faces together."]}}